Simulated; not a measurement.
{"formula": "Co25Si9", "space_group": "P-3", "property": "Bader charges", "method": {"name": "r²SCAN, with Bader's analysis of the density", "program": "our DFT code", "known_error": "In our tests on over 100 crystals, our DFT code's and VASP's mean charges of an element differed by 0.01 e in the median, and by about 0.3 e at most, in perchlorates, where our DFT code's match a calculation with all the electrons."}, "notes": ["Sites are numbered by element in the order of the structure's list, and are given only where an element's atoms differ by 0.05 e or more.", "A Bader charge is not an oxidation state: in a salt it's usually smaller, and in an alloy it also counts how the atoms share the space.", "Our own script averages the atoms' charges, and gives any maximum of the density on a bond between two like atoms of a non-metal or metalloid to those atoms.", "Electrons between the atoms, as in an electride, count as an atom's unless the density has a maximum there.", "The remaining notes are on the crystal's structure and ground state.", "r²SCAN puts the magnetic metals Cr, Fe and Co too low in energy beside many of their compounds, so one that has been made can seem unstable, most of all where that element is among its competing phases.", "r²SCAN can give a metal moments that are too large, or that the real one lacks, and can choose the wrong order."], "structure": {"cell": {"a": 6.66, "c": 9.482}, "sites": [["Co", "1a", 0, 0, 0], ["Co", "2c", 0, 0, 0.2516], ["Co", "2d", "1/3", "2/3", 0.0936], ["Co", "2d", "1/3", "2/3", 0.7422], ["Co", "6g", 0.035, 0.3378, 0.5752], ["Co", "6g", 0.0409, 0.6841, 0.9312], ["Co", "6g", 0.0762, 0.407, 0.3124], ["Si", "1b", 0, 0, 0.5], ["Si", "2d", "1/3", "2/3", 0.4918], ["Si", "6g", -0.0006, 0.6637, 0.1792]], "relaxed_in": "r²SCAN", "starting_structure": "a guess, made by putting other elements into another crystal's structure, and relaxing or resizing it with learned potentials"}, "values": {"mean_charges_e": {"Co": -0.12, "Si": 0.33}, "charges_of_unlike_sites_e": {"Co1": 0.22, "Co2": -0.25, "Co3": -0.06, "Co4": -0.25, "Co5": -0.31, "Co6": -0.14, "Co7": 0.1, "Si1": 0.53, "Si2": 0.39, "Si3": 0.27}, "mean_basin_volumes_Å3": {"Co": 10.8, "Si": 10.6}}, "ground_state": {"method": "r²SCAN", "program": "our DFT code", "energy_above_hull_meV_per_atom": 38, "magnetic_order": "ferromagnetic"}, "run_times": {"this_property": ["Our DFT code, r²SCAN single point with Bader charges (34 atoms, 288 k-points, spin-polarised): 8.8 min on 16 vCPUs (Intel Xeon)."]}}